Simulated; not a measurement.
{"formula": "As3Se4", "space_group": "C2/m", "property": "optical response and colour of a metal", "method": {"name": "r²SCAN+rVV10", "program": "dft", "known_error": "In our tests on 21 metals, its reflectance near 633 nm missed the measured one by 4 percentage points in the median, but by 19 to 28 in copper, TiN and AuAl₂, and in an earlier test by 38 in VN."}, "notes": ["The spectrum is that of independent particles, without local fields or spin–orbit coupling. The free electrons' damping isn't calculated, but taken as 0.1 eV. The transitions between bands are smeared by 0.1 eV, and their lifetimes, which would smooth peaks and dips, are left out.", "A reflectance is a flat surface's at normal incidence, and the colour is that of its mirror reflection in daylight. They and ε are means over polarisations. The film is free-standing and has that mean ε, and the sunlight is AM1.5G. The sphere is far smaller than the wavelength, and a value for a range is a mean over photon energy.", "Local fields would change ε most for light polarised perpendicular to its layers.", "The lowest plasmon is taken as the first energy at which ε₁ rises through zero with an ε₂ under 2, or under 5 if that zero is sharp. The strongest peak of energy loss can lie far higher. Over 8 eV ε₁ often grazes zero, so the plasmon can be many eV wide, and another zero could have counted. Its energy hasn't been tested against measurement."], "structure": {"cell": {"a": 6.785, "b": 3.861, "c": 12.479, "beta": 97.83}, "sites": [["As", "2a", 0, 0, 0], ["As", "4i", 0.3841, 0, 0.2725], ["Se", "4i", 0.1199, 0, 0.3816], ["Se", "4i", 0.2927, 0, 0.8741]], "relaxed_in": "r²SCAN+rVV10", "starting_structure": "a calculated one from the Alexandria database"}, "values": {"unscreened_plasma_energy_of_free_electrons_eV": 3.09, "least_unscreened_plasma_energy_over_polarisations_eV": 1.64, "polarisation_of_plasmon_and_onset": "in the direction in which the crystal conducts best", "lowest_plasmon_eV": 19.54, "interband_onset_eV": null, "reflectance_percent": {"450 nm": 69, "550 nm": 64, "633 nm": 62, "650 nm": 62}, "permittivity_at_633_nm": {"ε1": 6.5, "ε2": 34}, "interband_ε2": {"0.5 eV": 15, "0.75 eV": 45, "1 eV": 55, "1.25 eV": 37, "1.5 eV": 34, "2 eV": 34, "3 eV": 28, "5 eV": 2.7}, "colour_CIELAB": {"L*": 84, "a*": 0, "b*": -4, "C*": 4}, "sunlight_absorbed_by_an_opaque_piece_percent": 37, "daylight_through_a_10_nm_film_percent": 13, "width_of_hyperbolic_range_eV": 0.07, "absorption_of_a_small_sphere_in_water_um2_per_um3": {"400 to 700 nm": 6.5, "700 to 1350 nm": 2.3}, "mean_interband_ε2_from_800_to_2500_nm": 40}, "ground_state": {"method": "r²SCAN+rVV10", "program": "dft", "energy_above_hull_meV_per_atom": 123, "magnetic_order": "none"}, "notes_on_the_results": {"notes": ["The free electrons' plasma energy is 3.09 eV (4.0 nearly perpendicular to the bc plane, 3.1 along b and 1.6 at 5° from c). The plasmon is given for light polarised in the direction in which the crystal conducts best. That polarisation's ε₁ first rises through zero at 0.50 eV, but with an ε₂ of 29 that is too damped to count as a plasmon. The lowest zero that is sharp, or has little loss, is the plasmon at 19.54 eV.", "Up to 8 eV, the mean ε₂ of the transitions between bands has a local peak of 59 at 0.9 eV. For light polarised in the direction in which the crystal conducts best, the ε₂ of the transitions between bands is already over 1 at 0.3 eV, the lowest energy that is looked at, so no onset is given. A clear window, in which it stays under 1 just above the plasmon, is looked for only where the plasmon lies under 5 eV.", "At 633 nm, by axis, ε is −11 + 38i along b, −2.3 + 46i at 35° from a and 33 + 18i at 27° from c. Depending on the polarisation, the reflectance runs from 52 to 69%, a contrast of 17 points.", "The absorption of a small sphere of it in water has no strong, clear peak between 0.5 and 5 eV, but rises to 179 μm² per μm³ by 5 eV. The sphere's plasmon needs ε₁ near −3.5 and a small ε₂.", "From 0.34 eV to 0.41 eV the crystal is hyperbolic: ε₁ is negative for one polarisation and positive for another, and in both larger in size than ε₂. The loss matters least at 0.35 eV, where ε is −66 + 50i along a and 13 + 10i perpendicular to the ab plane. Its lower end is set by the positive ε₁, and just beyond it ε is 9.9 + 11i nearly perpendicular to the ab plane. Its upper end is set by the negative ε₁, and just beyond it ε is −33 + 34i at 5° from a."]}, "run_times": {"this_property": ["r²SCAN+rVV10 single point with independent-particle optics (7 atoms, 363 k-points, 102 bands, k·p interpolation between the k-points): 26 s on 16 vCPUs (AMD EPYC)."]}}